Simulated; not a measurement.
{"formula": "C15H15N5O4", "space_group": "P-1", "property": "orbital make-up of the electronic states", "method": {"name": "r²SCAN+rVV10, with Löwdin's projections of the states", "program": "our DFT code", "known_error": "In our tests on 61 crystals, our DFT code and VASP agreed within 0.05 eV on a centre and 1 point on a share nine times in ten, but another choice of orbitals often changes a share by 10 to 60% of itself, and typically moves a centre by 0.1 eV, or by 0.3 for an early metal's d and 0.7 for a metal's p."}, "notes": ["Our DFT code projects the states on free atoms' orbitals, made orthogonal by Löwdin's method, and our own script averages over energy, so counts and shares are approximate.", "A shell's centre is the mean energy of the middle 80% of its filled states, over all its element's atoms, and its marks are the means around their 10% and 90% points. Its count includes its share of the bonds, so a formally empty shell has one too.", "Energies are from the valence-band top, and states are counted down to −12 eV. A shell may have gaps between its marks, so its centre is a mean and needn't be a level. Weight in a distant band can pull a mark far out, and the centre too.", "The shares of the highest filled and the lowest empty state are means over any states that are degenerate with them. Those within 0.3 eV can differ, since a flatter band nearby can outweigh that state.", "The rest of the states lies in shells that aren't named, such as most elements' outer s, or in no orbital, as between the atoms."], "caution": "Some of these results are doubtful; see the notes after them.", "structure": {"cell": {"a": 6.948, "b": 10.84, "c": 11.213, "alpha": 118.82, "beta": 88.94, "gamma": 107.31}, "sites": [["C", "2i", 0.0598, 0.2782, 0.504], ["C", "2i", 0.2241, 0.7178, 0.1218], ["C", "2i", 0.2241, 0.85, 0.129], ["C", "2i", 0.2297, 0.5981, 0.997], ["C", "2i", 0.2342, 0.6079, 0.8772], ["C", "2i", 0.2366, 0.7385, 0.883], ["C", "2i", 0.2323, 0.8614, 0.0082], ["C", "2i", 0.2094, 0.9595, 0.3674], ["C", "2i", 0.23, 0.414, 0.3967], ["C", "2i", 0.2541, 0.1377, 0.9287], ["C", "2i", 0.2849, 0.5498, 0.5194], ["C", "2i", 0.2871, 0.4112, 0.2743], ["C", "2i", 0.3882, 0.6816, 0.5203], ["C", "2i", 0.3885, 0.5438, 0.2758], ["C", "2i", 0.4368, 0.6787, 0.3981], ["H", "2i", 0.0159, 0.6395, 0.4412], ["H", "2i", 0.0493, 0.8328, 0.5338], ["H", "2i", 0.0729, 0.8698, 0.3553], ["H", "2i", 0.19, 0.2982, 0.5719], ["H", "2i", 0.2172, 0.707, 0.2128], ["H", "2i", 0.2275, 0.4951, 0.9916], ["H", "2i", 0.2363, 0.5121, 0.7808], ["H", "2i", 0.2033, 0.0655, 0.4491], ["H", "2i", 0.2169, 0.1758, 0.1598], ["H", "2i", 0.2383, 0.7506, 0.7925], ["H", "2i", 0.2469, 0.5521, 0.6141], ["H", "2i", 0.3461, 0.9407, 0.3914], ["H", "2i", 0.4285, 0.7869, 0.6166], ["H", "2i", 0.4335, 0.5393, 0.1813], ["H", "2i", 0.5172, 0.7804, 0.397], ["O", "2i", 0.1236, 0.2811, 0.3834], ["O", "2i", 0.2158, 0.9703, 0.2454], ["O", "2i", 0.247, 0.2548, 0.8035], ["O", "2i", 0.2972, 0.0414, 0.6996], ["N", "2i", 0.2288, 0.9948, 0.0218], ["N", "2i", 0.2521, 0.0052, 0.9128], ["N", "2i", 0.2449, 0.2728, 0.1556], ["N", "2i", 0.2672, 0.1452, 0.8024], ["N", "2i", 0.2614, 0.2653, 0.0369]], "relaxed_in": "r²SCAN+rVV10", "starting_structure": "a measured one from the Crystallography Open Database"}, "values": {"filled_shells": {"C 2p": {"electrons_per_atom": 2.7, "centre_eV": -5.27, "lower_mark_eV": -9.5, "upper_mark_eV": -1.3}, "H 1s": {"electrons_per_atom": 0.7, "centre_eV": -5.95, "lower_mark_eV": -9.9, "upper_mark_eV": -3.3}, "O 2p": {"electrons_per_atom": 4.2, "centre_eV": -4.5, "lower_mark_eV": -8.7, "upper_mark_eV": -1.5}, "N 2p": {"electrons_per_atom": 3.0, "centre_eV": -5.83, "lower_mark_eV": -10.3, "upper_mark_eV": -0.8}}, "shares_within_0.3_eV_of_the_valence_band_top_percent": {"C 2p": 56, "N 2p": 23, "O 2p": 16, "H 1s": 1, "the rest": 3}, "shares_within_0.3_eV_of_the_conduction_band_bottom_percent": {"N 2p": 61, "C 2p": 28, "O 2p": 8, "the rest": 2}, "shares_of_the_highest_filled_state_percent": {"C 2p": 63, "N 2p": 19, "O 2p": 15, "H 1s": 2, "the rest": 2}, "shares_of_the_lowest_empty_state_percent": {"N 2p": 63, "C 2p": 26, "O 2p": 7, "the rest": 3}}, "ground_state": {"method": "r²SCAN+rVV10", "program": "our DFT code", "energy_above_hull_meV_per_atom": 390, "magnetic_order": "none"}, "notes_on_the_results": {"notes": ["What a shell has below the lowest energy that is counted, as in the 2s bands of N, O and F, is left out, so its count can be short. That limit may run through a band here, so the marks and centres of N 2p may depend on it.", "The remaining notes are on the crystal's structure and ground state.", "Its volume ends 5% smaller than in the measured structure from which it began. The calculation leaves out thermal and zero-point expansion.", "In our tests on crystals of molecules, so narrow a gap in r²SCAN+rVV10 was typically 25 to 40% narrower than HSE06's, which may itself be too narrow."]}, "run_times": {"this_property": ["Our DFT code, r²SCAN+rVV10 single point with density of states (78 atoms, 36 k-points, 378-point k-mesh for the density of states): 5.8 min on 16 vCPUs (Intel Xeon)."]}}